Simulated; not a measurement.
{"formula": "CsLi2Cu2Br6", "space_group": "C2/m", "property": "magnetic ground state among collinear orders", "method": {"name": "r²SCAN+U+rVV10 (U = 3 eV on Cu)", "program": "dft", "known_error": "It can choose the wrong order, or give one to a crystal that really has none, and on three antiferromagnets of divalent Cu in our tests, r²SCAN with a U made the strongest coupling 1.3 to 1.9 times the measured one. Its competing phases and elements may have used any of our builds. Put on one zero, their energies agreed within 0.13 meV per atom in nine of ten, but about one magnetic run in fifty ended in another state."}, "notes": ["The moments are spins alone, and a site's is that within a sphere whose radius is about 0.4 of its atom's shortest bond.", "A label such as Br1 counts that element's sites, in the structure's order."], "caution": "Some of these results are doubtful; see the notes after them.", "structure": {"cell": {"a": 13.235, "b": 5.241, "c": 8.169, "beta": 93.88}, "sites": [["Cs", "2a", 0, 0, 0], ["Li", "4i", 0.3678, 0, 0.5522], ["Cu", "4i", 0.2666, 0, 0.1694], ["Br", "4i", 0.1639, 0, 0.4011], ["Br", "4i", 0.2616, 0, 0.8691], ["Br", "4i", 0.4479, 0, 0.2782]], "relaxed_in": "r²SCAN+U+rVV10 (U = 3 eV on Cu)", "starting_structure": "a calculated one from the Alexandria database"}, "values": {"magnetic_order": "antiferromagnetic", "kind_of_order_is_decided_in_this_method": false, "net_moment_μB_per_formula_unit": 0.0, "site_moments_μB": {"Cu": [0.25, -0.25], "Br1": [0.03, -0.03], "Br2": [0.04, -0.04]}, "list_of_orders": [{"order": "the ground state's order (spins opposed in all of the Cu–Cu pairs at 3.81 Å, none at 6.06 Å and none at 6.92 Å)", "energy_meV_per_magnetic_atom": -11.5}, {"order": "spins opposed in all of the Cu–Cu pairs at 3.81 Å, all at 6.06 Å and all at 6.92 Å", "energy_meV_per_magnetic_atom": -11.1}, {"order": "spins opposed in all of the Cu–Cu pairs at 3.81 Å, all at 6.06 Å and none at 6.92 Å", "energy_meV_per_magnetic_atom": -11.0}, {"order": "spins opposed in all of the Cu–Cu pairs at 3.81 Å, none at 6.06 Å and all at 6.92 Å", "energy_meV_per_magnetic_atom": -3.5}, {"order": "parallel spins", "energy_meV_per_magnetic_atom": 0}]}, "ground_state": {"method": "r²SCAN+U+rVV10", "program": "dft", "energy_above_hull_meV_per_atom": 33}, "notes_on_the_results": {"notes": ["By their coarse meshes of k-points, the list's energies can be several meV off.", "The crystal's relaxation began in space group P-1 with 11 atoms in the primitive cell, and ended within 0.03 Å of the higher symmetry of space group C2/m.", "The magnetic order is undecided, since the lowest states are too close to rank with confidence. One of them has a net moment of 1.0 μB per formula unit, and the values are for another. Spins are opposed in all of the Cu–Cu pairs at 3.82 Å and in none at 5.24 Å. The pairs that Br bridges at over 140° are Cu–Br–Cu at 5.24 Å (160°), all parallel.", "This is the lowest state found from 16 collinear starts. The list's distances and energies, per Cu, are from rougher runs with fewer k-points, on the structure relaxed from parallel spins. With the two compared states relaxed and with the full k-points, this state lies 1.8 meV per Cu below parallel spins. The list leaves out further states, from −0.6 up.", "The electrons with a U may settle in several states, and this is the lowest that a search found in this cell.", "The ground state's Fermi level lies about 0.5 eV below a gap of about 3.4 eV, with 2 holes between them for every 22 atoms.", "The crystal comes out as a metal with its U, which suits insulators: a U favours moments, and an order of charges or orbitals that would open a gap can be missed."]}}